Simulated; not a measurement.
{"formula": "Zr5Si2Bi2", "space_group": "Cmce", "property": "optical response and colour of a metal", "method": {"name": "r²SCAN", "program": "dft", "known_error": "In our tests on 21 metals, its reflectance near 633 nm missed the measured one by 4 percentage points in the median, but by 19 to 28 in copper, TiN and AuAl₂, and in an earlier test by 38 in VN."}, "notes": ["The spectrum is that of independent particles, without local fields or spin–orbit coupling. The free electrons' damping isn't calculated, but taken as 0.1 eV. The transitions between bands are smeared by 0.1 eV, and their lifetimes, which would smooth peaks and dips, are left out.", "A reflectance is a flat surface's at normal incidence, and the colour is that of its mirror reflection in daylight. They and ε are means over polarisations. The film is free-standing and has that mean ε, and the sunlight is AM1.5G. The sphere is far smaller than the wavelength, and a value for a range is a mean over photon energy. The dip is the lowest clear local minimum from 390 to 750 nm, and its place is only rough.", "The lowest plasmon is taken as the first energy at which ε₁ rises through zero with an ε₂ under 2, or under 5 if that zero is sharp. The strongest peak of energy loss can lie far higher. Over 8 eV ε₁ often grazes zero, so the plasmon can be many eV wide, and another zero could have counted. Its energy hasn't been tested against measurement."], "structure": {"cell": {"a": 14.643, "b": 7.321, "c": 7.27}, "sites": [["Zr", "4a", 0, 0, 0], ["Zr", "16g", 0.1185, 0.1666, 0.3286], ["Si", "8f", 0, 0.1231, 0.6224], ["Bi", "8d", 0.211, 0, 0]], "relaxed_in": "r²SCAN", "starting_structure": "a calculated one from the Alexandria database"}, "values": {"unscreened_plasma_energy_of_free_electrons_eV": 2.16, "least_unscreened_plasma_energy_over_polarisations_eV": 1.65, "polarisation_of_plasmon_and_onset": "along c", "lowest_plasmon_eV": 17.07, "interband_onset_eV": null, "reflectance_percent": {"450 nm": 41, "550 nm": 45, "633 nm": 47, "650 nm": 48}, "permittivity_at_633_nm": {"ε1": 3.1, "ε2": 16}, "dip_in_reflectance": {"wavelength_nm": 450, "reflectance_percent": 41}, "interband_ε2": {"0.5 eV": 53, "0.75 eV": 50, "1 eV": 38, "1.25 eV": 27, "1.5 eV": 22, "2 eV": 16, "3 eV": 14, "5 eV": 12}, "colour_CIELAB": {"L*": 73, "a*": 1, "b*": 4, "C*": 4}, "sunlight_absorbed_by_an_opaque_piece_percent": 48, "daylight_through_a_10_nm_film_percent": 30, "width_of_hyperbolic_range_eV": 0.0, "absorption_of_a_small_sphere_in_water_um2_per_um3": {"400 to 700 nm": 14, "700 to 1350 nm": 5.8}, "mean_interband_ε2_from_800_to_2500_nm": 37}, "ground_state": {"method": "r²SCAN", "program": "dft", "energy_above_hull_meV_per_atom": 0, "magnetic_order": "none"}, "notes_on_the_results": {"notes": ["The free electrons' plasma energy is 2.16 eV (1.7 along a, 2.3 along b and 2.5 along c). The plasmon is given for light polarised along c, where the crystal conducts best. That polarisation's ε₁ first rises through zero at 0.46 eV, but with an ε₂ of 61 that is too damped to count as a plasmon. The lowest zero that is sharp, or has little loss, is the plasmon at 17.07 eV.", "For light polarised along c, the ε₂ of the transitions between bands is already over 1 at 0.3 eV, the lowest energy that is looked at, so no onset is given. A clear window, in which it stays under 1 just above the plasmon, is looked for only where the plasmon lies under 5 eV.", "At 633 nm, depending on the polarisation, it reflects 43% along a, 49% along b and 50% along c, a contrast of 8 points by the unrounded values.", "The absorption of a small sphere of it in water has no strong, clear peak between 0.5 and 5 eV, but rises to 41 μm² per μm³ by 5 eV. The sphere's plasmon needs ε₁ near −3.5 and a small ε₂.", "From 0.95 eV to 1.76 eV, ε₁ is negative for one polarisation and positive for another, and that is the widest of several such stretches. But to count as hyperbolic it has to be larger in size than ε₂ in both, and no such range is 0.05 eV wide. Within that stretch it comes nearest at 1.26 eV, where ε is −2.5 + 21i along a, 3.2 + 28i along b and 1.6 + 31i along c."]}, "run_times": {"this_property": ["r²SCAN single point with independent-particle optics (18 atoms, 144 k-points, 36-point k-mesh for the optics, 260 bands, k·p interpolation between the k-points): 59 s on 16 vCPUs (AMD EPYC)."]}}